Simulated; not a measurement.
{"formula": "Ni2RhP", "space_group": "Cmcm", "property": "Bader charges", "method": {"name": "r²SCAN, with Bader's analysis of the density", "program": "our DFT code", "known_error": "In our tests on over 100 crystals, our DFT code's and VASP's mean charges of an element differed by 0.01 e in the median, and by about 0.3 e at most, in perchlorates, where our DFT code's match a calculation with all the electrons."}, "notes": ["A Bader charge is not an oxidation state: in a salt it's usually smaller, and in an alloy it also counts how the atoms share the space.", "Our own script averages the atoms' charges, and gives any maximum of the density on a bond between two like atoms of a non-metal or metalloid to those atoms.", "Electrons between the atoms, as in an electride, count as an atom's unless the density has a maximum there."], "values": {"mean_charges_e": {"Ni": 0.16, "Rh": -0.09, "P": -0.24}, "mean_basin_volumes_Å3": {"Ni": 10.0, "Rh": 14.7, "P": 11.4}}, "structure": {"cell": {"a": 3.468, "b": 8.011, "c": 6.631}, "sites": [["Ni", "8f", 0, 0.1467, 0.0575], ["Rh", "4c", 0, 0.4426, 0.25], ["P", "4c", 0, 0.7372, 0.25]], "relaxed_in": "r²SCAN", "starting_structure": "a calculated one from the Alexandria database"}, "ground_state": {"method": "r²SCAN", "program": "our DFT code", "energy_above_hull_meV_per_atom": 49, "magnetic_order": "none"}, "run_times": {"this_property": ["Our DFT code, r²SCAN single point with Bader charges (8 atoms, 1,024 k-points): 43 s on 4 vCPUs (AMD EPYC)."]}}